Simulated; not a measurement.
{"formula": "MoMnGa", "space_group": "I4mm", "property": "magnetic ground state among collinear orders", "method": {"name": "r²SCAN", "program": "dft", "known_error": "On metals of V to Ni other than oxides and halides in our tests, it told rightly whether a magnet has a net moment or is an antiferromagnet in 82 of 96, made strong magnets' net moments 14% too large on average, and gave moments to 13 of 22 that have no magnetic order. Its competing phases and elements may have used any of our builds. Put on one zero, their energies agreed within 0.13 meV per atom in nine of ten, but about one magnetic run in fifty ended in another state."}, "notes": ["The moments are spins alone, and a site's is that within a sphere whose radius is about 0.4 of its atom's shortest bond.", "Plain r²SCAN's moments in the antiferromagnetic metals that we tested were about right where the measured ones are large, but 1 to 2 μB too high where those are about 2 μB or less. Plain r²SCAN also gives moments, small or large, to many metals that have no magnetic order.", "r²SCAN's large moments on Mn made several metals' volumes over 5% too large in our tests."], "caution": "Some of these results are doubtful; see the notes after them.", "structure": {"cell": {"a": 3.183, "c": 8.502}, "sites": [["Mo", "2a", 0, 0, 0], ["Mn", "2a", 0, 0, 0.3377], ["Ga", "2a", 0, 0, 0.6745]], "relaxed_in": "r²SCAN", "starting_structure": "a calculated one from the Alexandria database"}, "values": {"magnetic_order": "antiferromagnetic", "kind_of_order_is_decided_in_this_method": true, "net_moment_μB_per_formula_unit": 0.0, "site_moments_μB": {"Mo": [0.87, -0.87, 0.62, -0.62], "Mn": [3.09, -3.09, 3.03, -3.03], "Ga": [0.06, -0.06]}, "list_of_orders": [{"order": "the ground state's order (spins opposed in none of the Mn–Mn pairs at 3.16 Å and half at 4.86 Å)", "energy_meV_per_magnetic_atom": -17.2}, {"order": "spins opposed in none of the Mn–Mn pairs at 3.16 Å and all at 4.86 Å", "energy_meV_per_magnetic_atom": -15.5}, {"order": "parallel spins on Mn with Mo opposed", "energy_meV_per_magnetic_atom": 0}, {"order": "spins opposed in half of the Mn–Mn pairs at 3.16 Å and half at 4.86 Å", "energy_meV_per_magnetic_atom": 106}, {"order": "spins opposed in all of the Mn–Mn pairs at 3.16 Å and half at 4.86 Å", "energy_meV_per_magnetic_atom": 154}]}, "ground_state": {"method": "r²SCAN", "program": "dft", "energy_above_hull_meV_per_atom": 144}, "notes_on_the_results": {"notes": ["By their coarse meshes of k-points, the list's energies can be several meV off.", "Spins are parallel out to 4.50 Å, and opposed in half of the Mn–Mn pairs at 4.81 Å and in none at 6.37 Å. The spins form (001) layers 4.3 Å apart, two up and two down.", "This is the lowest state found from eight collinear starts. The list's distances and energies, per Mn, are from rougher runs with fewer k-points, on the structure relaxed from parallel spins. With the two compared states relaxed and with the full k-points, this state lies 25 meV per Mn below the state whose large Mn spins are parallel. The list leaves out further states, from +120 up.", "In its magnetic order, a distortion shifts atoms by up to 0.02 Å, which is averaged out in the structure that is given."]}}